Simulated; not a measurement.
{"formula": "La4RhPt2", "space_group": "C2/m", "property": "orbital make-up of the electronic states", "method": {"name": "r²SCAN, with Löwdin's projections of the states", "program": "our DFT code", "known_error": "In our tests on 61 crystals, our DFT code and VASP agreed within 0.05 eV on a centre and 1 point on a share nine times in ten, but another choice of orbitals often changes a share by 10 to 60% of itself, and typically moves a centre by 0.1 eV, or by 0.3 for an early metal's d and 0.7 for a metal's p."}, "notes": ["Our DFT code projects the states on free atoms' orbitals, made orthogonal by Löwdin's method, and our own script averages over energy, so counts and shares are approximate.", "A shell's centre is the mean energy of the middle 80% of its filled states, over all its element's atoms, and its marks are the means around their 10% and 90% points. Its count includes its share of the bonds, so a formally empty shell has one too.", "Energies are from the Fermi level, and states are counted down to −12 eV, or −17 for La 5d. A shell may have gaps between its marks, so its centre is a mean and needn't be a level. Weight in a distant band can pull a mark far out, and the centre too.", "Densities of states are of both spins, and are converged to about 5%, except beside narrow peaks and in dips. Those at the Fermi level are averaged over about 0.1 eV, so beside a steep edge they take in its tail.", "The rest of the states lies in shells that aren't named, such as most elements' outer s, or in no orbital, as between the atoms. Most metals' empty p shells aren't projected on, so their neighbours' counts and shares take in part of that weight.", "The d shell of La is wide enough to take in part of the neighbours' states, so its weight in the filled states and at the Fermi level can be too high.", "The f shell of La is empty in the free atom, so its count is mixed in from other states, and its weight in the filled states and at the Fermi level depends much on the projection.", "These states are calculated without spin–orbit coupling, which would split Pt 5d."], "structure": {"cell": {"a": 14.695, "b": 4.376, "c": 7.193, "beta": 117.55}, "sites": [["La", "4i", 0.1411, 0, 0.7876], ["La", "4i", 0.3924, 0, 0.7102], ["Rh", "2a", 0, 0, 0], ["Pt", "4i", 0.2313, 0, 0.2429]], "relaxed_in": "r²SCAN", "starting_structure": "a calculated one from the Alexandria database"}, "values": {"filled_shells": {"La 5d": {"electrons_per_atom": 2.0, "centre_eV": -2.23, "lower_mark_eV": -4.2, "upper_mark_eV": -0.2}, "La 4f": {"electrons_per_atom": 0.2, "centre_eV": -2.39, "lower_mark_eV": -4.0, "upper_mark_eV": -0.2}, "Rh 4d": {"electrons_per_atom": 8.4, "centre_eV": -2.36, "lower_mark_eV": -3.5, "upper_mark_eV": -1.8}, "Pt 5d": {"electrons_per_atom": 8.9, "centre_eV": -3.74, "lower_mark_eV": -4.2, "upper_mark_eV": -3.0}}, "states_at_the_fermi_level_per_eV_per_atom": 0.75, "mean_states_per_eV_per_atom_in_ranges_from_the_fermi_level": {"−1.5 to 0 eV": 0.58, "−0.3 to 0 eV": 0.83, "0 to 0.3 eV": 0.69, "0 to 1.5 eV": 1.14}, "shares_at_the_fermi_level_percent": {"La 5d": 62, "La 4f": 6, "Pt 5d": 4, "Rh 4d": 3, "the rest": 24}, "states_at_the_fermi_level_per_eV_per_atom_of_its_element": {"La 5d": 0.81, "La 4f": 0.084, "Rh 4d": 0.18, "Pt 5d": 0.1}}, "ground_state": {"method": "r²SCAN", "program": "our DFT code", "energy_above_hull_meV_per_atom": 53, "magnetic_order": "none"}, "notes_on_the_results": {"notes": ["Within 1.5 eV of the Fermi level the density of states, per eV and atom and averaged over about 0.1 eV, is highest (1.65) at the upper end of that range. Within 1.5 eV of the Fermi level it is lowest (0.33) at −0.70 eV."]}, "run_times": {"this_property": ["Our DFT code, r²SCAN single point with density of states (7 atoms, 486 k-points, 2,816-point k-mesh for the density of states): 78 s on 16 vCPUs (Intel Xeon)."]}}